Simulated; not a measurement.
{"molecule": "SeHF", "what": "The cross section and rate for the ionisation of fluorohydridoselenium by electrons, with its polarisability, in the gas", "formula": "HFSe", "about": "Each species is calculated as one molecule in vacuum, in its lowest form found. Molecules are chosen to fill series, and some have never been made.", "series": ["The ions of MHF, in the gas", "The ions of SeFX, in the gas", "The ions of SeHX, in the gas", "The ions of SeH₂₋ₙFₙ, in the gas"], "method": {"structure": "The lowest form found of the neutral, a singlet, from starts that the learned potential OrbMol-v2 proposed. It was relaxed in ωB97X-D3(BJ), in PySCF.", "cross_section": "The binary-encounter-Bethe (BEB) model of Kim and Rudd (Phys. Rev. A 50, 3954), a formula with no fitted constant, on the binding and kinetic energies of Hartree–Fock orbitals from PySCF 2.15.1. Those are in def2-TZVP. The level with the largest share (94%) of the orbital that ωB97X-D3(BJ)'s ion lacks is moved to ωB97M-V's vertical ionisation energy, as is any that lies above that, and the others keep Hartree–Fock's energies, which are often too deep. The rates depend strongly on those levels, so they're rougher than the peak. It's the total over all the ions that a collision gives, but leaves out excitation followed by autoionisation. Orbitals of like energies are listed together. Atoms beyond Ne have that basis uncontracted, and SBKJC core potentials, after Huo and Kim (Chem. Phys. Lett. 319, 576). Ionisation from those cores is left out.", "on_G₀W₀'s_levels": "The same sum, on ωB97X-D3(BJ)'s orbitals in that basis, with their binding energies from PySCF's G₀W₀ (density-fitted, by analytic continuation), and with no level moved. Each estimates a band of the photoelectron spectrum, without spin–orbit coupling, though beyond about 20 eV a real band often breaks up into satellites. Levels that DFT puts deeper than 40 eV only keep DFT's energies, and are marked so. A level's make-up is Löwdin's, in the free atoms' orbitals.", "dipole_and_polarisability": "ωB97M-V without its VV10 term, in PySCF, with all electrons in x2c-TZVPPall and diffuse functions. The polarisability is the electronic part alone, from the dipole in small static fields."}, "checks_against_measurements": ["On 13 measured peak cross sections of main-group molecules (etchants, CO2 and halides of Si, Ga, Ge and Sn), BEB on Hartree–Fock's levels is off by a mean of 1.54 Å² (20.6%), and it misses the limits that were set beforehand (20% in values, 50% in their differences, and 85% of those with the right sign). Its mean signed error is -9.8%, and its largest is 3.71 Å². Its differences between related molecules are 38% off, and 10 of the 11 that are clearly not zero have the right sign. On those 13, BEB on G₀W₀'s levels is off by 22.7%, and misses the limits too. On 7 more (alcohols, oxides of nitrogen and C2H2), which are too few to judge, the two are off by 12.5% and 20.6%, or 16.1% and 19.5% with a rough value for SiMe4.", "The rates, and the cross sections away from the peak, aren't checked.", "On 240 measured photoelectron bands up to 20 eV, of 50 small closed-shell molecules with no metal (matched in order), G₀W₀ is off by a mean of 0.24 eV (1.6%) and at most 1.0 eV, which passes the limit of 3% that was set beforehand. On 58 measured first bands of closed shells, many with heavy atoms, G₀W₀ is off by a mean of 0.15 eV (1.3%) and at most 0.5 eV, which passes the limit of 3% that was set beforehand. Radicals' aren't checked.", "On 16 measured polarisabilities (of hydrides, halides, three metallocenes and OsO4), ωB97M-V is off by a mean of 0.31 Å³ (3.6%), which passes the limit of 6% that was set beforehand, as do its trends. It had no case like this one, so this counts as unchecked."], "vertical_ionisation_energy_eV": {"ωB97M-V": 9.91, "PBE0-D3(BJ)": 9.88, "r²SCAN-D4": 9.81, "B2GP-PLYP-D3(BJ)": 9.88, "CCSD(T)": 9.95}, "Hartree–Fock_orbitals_[binding_eV,kinetic_eV,electrons]": [[10.1, 21.9, 2, "moved to the ionisation energy"], [13.8, 28.8, 2], [17.4, 67.5, 2], [18.0, 79.8, 2], [18.3, 67.1, 2], [25.8, 23.9, 2], [42.7, 101.2, 2], [715.3, 1013.5, 2]], "BEB_cross_section_Å²": {"10 eV": 0.0144, "12 eV": 0.354, "15 eV": 0.898, "20 eV": 1.88, "30 eV": 3.43, "50 eV": 4.73, "70 eV": 5.04, "100 eV": 4.95, "200 eV": 4.01, "500 eV": 2.41, "1000 eV": 1.47}, "its_peak": {"eV": 77, "Å²": 5.06}, "BEB_rate_coefficient_for_Maxwellian_electrons_m³_per_s": {"kT = 2 eV": {"value": 1.6e-16, "with_the_methods'_highest_and_lowest_ionisation_energies": [1.6e-16, 1.7e-16]}, "kT = 3 eV": {"value": 1.2e-15, "with_the_methods'_highest_and_lowest_ionisation_energies": [1.2e-15, 1.2e-15]}, "kT = 5 eV": {"value": 7.2e-15, "with_the_methods'_highest_and_lowest_ionisation_energies": [7.1e-15, 7.4e-15]}, "kT = 10 eV": {"value": 3.5e-14, "with_the_methods'_highest_and_lowest_ionisation_energies": [3.5e-14, 3.6e-14]}}, "on_G₀W₀'s_levels": {"G₀W₀_levels_[binding_eV,kinetic_eV,electrons,make-up]": [[9.9, 26.4, 2, "89% Se 4p"], [13.3, 43.2, 2, "36% Se 4p, 34% F 2p"], [15.7, 76.0, 2, "89% F 2p"], [15.8, 66.7, 2, "74% F 2p"], [16.7, 56.9, 2, "59% F 2p, 24% Se 4p"], [23.3, 24.5, 2, "68% Se 4s"], [36.8, 100.1, 2, "87% F 2s"], [673.7, 1012.9, 2, "100% F 1s", "DFT's"]], "BEB_cross_section_Å²": {"10 eV": 0.0212, "12 eV": 0.334, "15 eV": 0.861, "20 eV": 1.97, "30 eV": 3.64, "50 eV": 5.06, "70 eV": 5.42, "100 eV": 5.34, "200 eV": 4.35, "500 eV": 2.61, "1000 eV": 1.6}, "its_peak": {"eV": 78, "Å²": 5.44}, "BEB_rate_coefficient_for_Maxwellian_electrons_m³_per_s": {"kT = 2 eV": 1.6e-16, "kT = 3 eV": 1.2e-15, "kT = 5 eV": 7.4e-15, "kT = 10 eV": 3.7e-14}, "agreement": "Its first level, at 9.86 eV, is 1% below ωB97M-V's vertical ionisation energy. Its peak is 8% above that on Hartree–Fock's levels, and its rate at kT = 3 eV is within 1% of theirs."}, "in_ωB97M-V": {"dipole_moment_D": 1.88, "mean_polarisability_Å³": 4.44}, "atoms_in_ωB97X-D3(BJ)_Å": "Se 0.000 0.000 0.000; H 0.665 -1.194 0.537; F -1.585 -0.447 0.611", "run_times": ["ωB97X-D3(BJ) relaxations of a neutral species, with its vibrations, and its single points in four functionals and with spin–orbit coupling, and its ions at that structure, its Hartree–Fock orbitals and its dipole in small fields, in PySCF (3 atoms): 110 s on 4 vCPUs (AMD EPYC).", "ωB97X-D3(BJ) single points of a neutral and its cation, with the neutral's Hartree–Fock orbitals and G0W0 levels, in PySCF (3 atoms): 17 s on 4 vCPUs (AMD EPYC)."]}